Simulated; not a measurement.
{"material": "Fm-3m ScAs(100) on Fm-3m ScSb(100)", "family": "joints between two conductors", "design": {"substrate": "ScSb", "film": "ScAs", "fit": 1}, "method": "One abrupt interface between two stoichiometric slabs in vacuum, at 0 K, with the film strained to the substrate. Indices are on the axes of each space group's standard setting. Each crystal was relaxed beforehand in r²SCAN+rVV10 in VASP. The learned potential PET-MAD ranked its faces and endings, and with D3 chose the arrangement, and but for magnetic metals and some other magnets set the film's thinning and inner displacements and each slab's far face, which DFT holds as they are. r²SCAN+rVV10 in our DFT code (PAW, 480 eV, dipole correction) relaxed up to 6 Å on each side of the interface, and the same atoms of each slab alone, for up to three pairs of endings. The values are those of the pair with the highest work of separation less the cost of its two cuts, which is the potential's less what the bare slabs gain in DFT.", "check_against_measurements": {"summary": "The works were compared with published values for 30 pairs. The 6 pairs of solid elements, whose values rest on estimated surface energies, were 0.27 J/m² off (root mean square), but the 24 of a metal on a carbide, nitride or boride, mostly measured as liquid drops and then raised by 28% (the median by which the solid metals' calculated surface energies exceed their liquids' measured surface tensions), were 1.3 J/m² too high on average, and their differences hardly beat predicting none (1.15 against 1.26 J/m²). The work functions of 41 faces, nearly all of elements, were 0.31 eV off, and 0.11 eV too low on average. Works between other compounds, and the distance, are unchecked. About a fifth of the library was added after this comparison: most of its magnets, ordered alloys and semimetals, every crystal of over 24 atoms, and those with Pr, Nd or a noble gas.", "properties": {"work of separation": {"bar": "missed, with an error in a change of 1.18 J/m², against a bar of 0.45 and 1.44 for predicting no change", "least_change_taken_as_resolved": "1.45 J/m²"}, "contact potential": {"bar": "missed, with an error in a change of 0.41 eV, against a bar of 0.30 and 0.82 for predicting no change", "least_change_taken_as_resolved": "0.45 eV"}}}, "warnings": ["Nothing tests how far the two crystals would react in time, or whether this interface could be grown. Other faces, endings or oxygen contents can give very different values."], "caution": "Some of these results are doubtful; see the notes after them.", "substrate": {"formula": "ScSb", "space_group": "Fm-3m", "lattice_lengths_A": [5.872, 5.872, 5.872], "face": "(100)", "cells_in_the_ending": 1, "outer_planes_before_relaxing": "ScSb, ScSb at 2.9 Å", "on_the_relaxed_bare_face": "each element's outermost atom lies at a depth of 0.0 Å for Sb and 0.3 Å for Sc", "bare_work_function_eV": 4.32}, "film": {"formula": "ScAs", "space_group": "Fm-3m", "lattice_lengths_A": [5.47, 5.47, 5.47], "face": "(100)", "cells_in_the_ending": 1, "outer_planes_before_relaxing": "ScAs, ScAs at 2.7 Å", "on_the_relaxed_bare_face": "each element's outermost atom lies at a depth of 0.0 Å for As and 0.2 Å for Sc", "note": "The lattice lengths are the unstrained crystal's, and the bare levels the strained film's.", "bare_work_function_eV": 4.33}, "fit": "9 cells of ScAs(100) on 8 of ScSb(100), with [01-1] along [001], in 137.9 Å² and 154 atoms; the film is strained by +1.2% and +1.2% in the plane and −0.3% along its normal", "values": {"work_of_separation_J_per_m2": 0.63, "shortest_distance_across_A": 2.75, "contact_potential_eV": 0.02}, "standard_errors": {}, "definitions": {"work_of_separation_J_per_m2": "The energy to part the interface into two relaxed slabs, with the film still strained.", "shortest_distance_across_A": "The shortest distance between an atom of the substrate and one of the film.", "contact_potential_eV": "The film's work function less the substrate's, on the bare faces that join."}, "search": ["the learned potential PET-MAD, with D3's dispersion, relaxed 32 placings, and has a work of separation of 0.79 J/m² for this one", "ScSb ends, before relaxing and in one cell of its face, in ScSb, ScSb at 2.9 Å", "ScAs ends, before relaxing and in one cell of its face, in ScAs, ScAs at 2.7 Å"], "other_endings": [], "bonding": "shortest distance across 2.75 Å (As–Sb, the film's atom first); contacts within 1.17 times their covalent radii and 0.7 Å of both atoms' shortest: As–Sb 1.5 per nm² at 2.75–2.79 Å, As–Sc 4.4 per nm² at 2.82–3.18 Å, Sc–Sb 5.8 per nm² at 3.05–3.33 Å, Sc–Sc 4.4 per nm² at 3.34–3.42 Å", "structure": {"cell_A": [[8.304, 8.304, 0.0], [-8.304, 8.304, 0.0], [0.0, 0.0, 35.84]], "symbols": "Sc Sb Sc Sb Sc Sb Sc Sb Sc Sb Sc Sb Sc Sb Sc Sb Sc Sb Sc Sb Sc Sb Sc Sb Sc Sb Sc Sb Sc Sb Sc Sb Sc Sb Sc Sb Sc Sb Sc Sb Sc Sb Sc Sb Sc Sb Sc Sb Sc Sb Sc Sb Sc Sb Sc Sb Sc Sb Sc Sb Sc Sb Sc Sb Sc As Sc As Sc As Sc As Sc As Sc As Sc As Sc As Sc As Sc As Sc As Sc As Sc As Sc As Sc As Sc As Sc As Sc As Sc As Sc As Sc As Sc As Sc As Sc As Sc As Sc As Sc As Sc As Sc As Sc As Sc As Sc As Sc As Sc As Sc As Sc As Sc As Sc As Sc As Sc As Sc As Sc As Sc As Sc As Sc As", "substrate_atoms": 64, "positions_from_the_learned_potential_A": [[-2.08, 6.24, 6.84], [-4.15, 4.16, 6.54], [-4.15, 4.15, 9.58], [-2.08, 6.23, 9.67], [-2.06, 6.19, 12.58], [-4.14, 4.17, 12.56], [4.13, 12.46, 15.45], [-2.1, 6.28, 15.58], [-2.08, 10.39, 6.84], [-4.15, 8.31, 6.54], [-4.15, 8.31, 9.58], [-2.08, 10.38, 9.67], [-2.12, 10.38, 12.54], [-4.17, 8.3, 12.56], [-4.15, 8.32, 15.46], [-2.17, 10.38, 15.43], [2.07, 2.08, 6.84], [-0.0, 0.01, 6.54], [0.0, 0.0, 9.58], [2.08, 2.08, 9.67], [-6.22, 10.38, 12.52], [-0.0, 0.05, 12.6], [-0.02, 16.4, 15.55], [1.91, 2.09, 15.73], [2.07, 6.24, 6.84], [-0.0, 4.16, 6.54], [0.0, 4.15, 9.58], [2.08, 6.23, 9.67], [2.07, 6.19, 12.57], [-0.0, 4.1, 12.61], [-0.01, 4.37, 15.56], [2.09, 6.26, 15.56], [2.07, 10.39, 6.84], [-0.0, 8.31, 6.54], [0.0, 8.31, 9.58], [2.08, 10.38, 9.67], [2.13, 10.38, 12.53], [-0.0, 8.3, 12.48], [0.0, 8.43, 15.25], [2.15, 10.38, 15.42], [-6.23, 6.24, 6.84], [-0.0, 12.46, 6.54], [0.0, 12.46, 9.58], [-6.23, 6.23, 9.67], [-6.24, 6.27, 12.58], [-0.0, 12.47, 12.47], [-0.0, 12.33, 15.24], [2.09, 14.51, 15.56], [6.23, 6.24, 6.84], [4.15, 4.16, 6.54], [4.15, 4.15, 9.58], [6.23, 6.23, 9.67], [6.23, 6.26, 12.58], [4.14, 4.16, 12.55], [-4.14, 12.45, 15.45], [-2.1, 14.49, 15.57], [-2.08, 2.08, 6.84], [4.15, 8.31, 6.54], [4.15, 8.31, 9.58], [-2.08, 2.08, 9.67], [6.22, 10.38, 12.53], [4.16, 8.29, 12.56], [4.13, 8.31, 15.47], [-1.94, 2.09, 15.72], [-0.04, 7.59, 29.12], [2.74, 7.59, 29.3], [2.74, 7.59, 26.52], [-0.03, 7.59, 26.49], [-0.03, 7.59, 23.79], [2.74, 7.59, 23.79], [2.76, 7.62, 21.08], [-0.04, 7.59, 21.05], [-0.06, 7.5, 18.45], [2.84, 7.65, 18.35], [2.73, 10.36, 29.12], [5.5, 10.36, 29.3], [5.5, 10.36, 26.52], [2.73, 10.36, 26.49], [2.74, 10.35, 23.79], [5.5, 10.35, 23.79], [5.52, 10.36, 21.12], [2.75, 10.36, 21.08], [2.64, 10.36, 18.39], [5.4, 10.35, 18.26], [-2.8, 4.82, 29.12], [-0.03, 4.82, 29.3], [-0.03, 4.82, 26.52], [-2.8, 4.82, 26.49], [-2.8, 4.82, 23.79], [-0.03, 4.82, 23.79], [-0.03, 4.8, 21.08], [-2.79, 4.82, 21.1], [-2.76, 4.9, 18.47], [-0.04, 4.75, 18.35], [2.73, 4.82, 29.12], [-2.8, 13.13, 29.3], [-2.8, 13.13, 26.52], [2.73, 4.82, 26.49], [2.74, 4.82, 23.79], [-2.8, 13.12, 23.79], [-2.84, 13.1, 21.08], [2.72, 4.82, 21.09], [2.69, 4.9, 18.46], [-2.92, 13.07, 18.35], [5.5, 7.59, 29.12], [-0.03, 15.89, 29.3], [-0.03, 15.89, 26.52], [5.5, 7.59, 26.49], [5.5, 7.59, 23.79], [-0.03, 15.89, 23.79], [-0.03, 15.92, 21.08], [5.52, 7.59, 21.1], [5.54, 7.51, 18.48], [-0.04, 15.98, 18.34], [-0.04, 2.06, 29.12], [-5.57, 10.36, 29.3], [-5.57, 10.36, 26.52], [-0.03, 2.05, 26.49], [-0.03, 2.05, 23.79], [-5.57, 10.35, 23.79], [-5.58, 10.36, 21.12], [-0.03, 2.05, 21.06], [-0.03, 2.06, 18.36], [-5.47, 10.35, 18.27], [-2.8, 10.36, 29.12], [-0.03, 10.36, 29.3], [-0.03, 10.36, 26.52], [-2.8, 10.36, 26.49], [-2.8, 10.35, 23.79], [-0.03, 10.35, 23.79], [-0.03, 10.35, 21.05], [-2.81, 10.36, 21.08], [-2.71, 10.36, 18.4], [-0.04, 10.36, 18.23], [-0.04, 13.13, 29.12], [2.74, 13.13, 29.3], [2.74, 13.13, 26.52], [-0.03, 13.12, 26.49], [-0.03, 13.12, 23.79], [2.74, 13.12, 23.79], [2.76, 13.1, 21.08], [-0.04, 13.12, 21.05], [-0.05, 13.21, 18.46], [2.84, 13.07, 18.35], [-5.57, 7.59, 29.12], [-2.8, 7.59, 29.3], [-2.8, 7.59, 26.52], [-5.57, 7.59, 26.49], [-5.57, 7.59, 23.79], [-2.8, 7.59, 23.79], [-2.84, 7.62, 21.08], [-5.59, 7.59, 21.1], [-5.62, 7.51, 18.47], [-2.92, 7.65, 18.36]], "relaxed_positions_A": [[-2.08, 6.24, 6.84], [-4.15, 4.16, 6.54], [-4.15, 4.15, 9.58], [-2.08, 6.23, 9.67], [-2.08, 6.21, 12.57], [-4.14, 4.16, 12.56], [4.1, 12.45, 15.49], [-2.09, 6.25, 15.54], [-2.08, 10.39, 6.84], [-4.15, 8.31, 6.54], [-4.15, 8.31, 9.58], [-2.08, 10.38, 9.67], [-2.13, 10.38, 12.54], [-4.17, 8.3, 12.57], [-4.13, 8.32, 15.51], [-2.14, 10.38, 15.44], [2.07, 2.08, 6.84], [-0.0, 0.01, 6.54], [0.0, 0.0, 9.58], [2.08, 2.08, 9.67], [-6.24, 10.38, 12.57], [-0.0, 0.02, 12.57], [-0.02, 16.44, 15.53], [1.93, 2.09, 15.68], [2.07, 6.24, 6.84], [-0.0, 4.16, 6.54], [0.0, 4.15, 9.58], [2.08, 6.23, 9.67], [2.07, 6.21, 12.57], [-0.0, 4.14, 12.57], [-0.02, 4.33, 15.54], [2.08, 6.24, 15.54], [2.07, 10.39, 6.84], [-0.0, 8.31, 6.54], [0.0, 8.31, 9.58], [2.08, 10.38, 9.67], [2.12, 10.38, 12.54], [-0.0, 8.31, 12.48], [-0.0, 8.41, 15.27], [2.13, 10.38, 15.43], [-6.23, 6.24, 6.84], [-0.0, 12.46, 6.54], [0.0, 12.46, 9.58], [-6.23, 6.23, 9.67], [-6.23, 6.26, 12.57], [-0.0, 12.46, 12.47], [-0.01, 12.36, 15.26], [2.08, 14.53, 15.53], [6.23, 6.24, 6.84], [4.15, 4.16, 6.54], [4.15, 4.15, 9.58], [6.23, 6.23, 9.67], [6.22, 6.25, 12.57], [4.13, 4.16, 12.56], [-4.12, 12.45, 15.5], [-2.09, 14.52, 15.54], [-2.08, 2.08, 6.84], [4.15, 8.31, 6.54], [4.15, 8.31, 9.58], [-2.08, 2.08, 9.67], [6.24, 10.38, 12.57], [4.16, 8.3, 12.57], [4.11, 8.32, 15.51], [-1.95, 2.09, 15.66], [-0.04, 7.59, 29.15], [2.73, 7.59, 29.33], [2.73, 7.59, 26.55], [-0.04, 7.59, 26.53], [-0.04, 7.59, 23.82], [2.73, 7.59, 23.82], [2.75, 7.61, 21.12], [-0.04, 7.59, 21.09], [-0.04, 7.51, 18.48], [2.81, 7.64, 18.33], [2.73, 10.36, 29.15], [5.5, 10.36, 29.33], [5.5, 10.36, 26.55], [2.73, 10.36, 26.53], [2.73, 10.36, 23.82], [5.5, 10.36, 23.82], [5.51, 10.36, 21.14], [2.74, 10.36, 21.1], [2.66, 10.36, 18.44], [5.41, 10.35, 18.28], [-2.81, 4.83, 29.15], [-0.04, 4.82, 29.33], [-0.04, 4.82, 26.55], [-2.81, 4.82, 26.53], [-2.8, 4.82, 23.82], [-0.04, 4.82, 23.82], [-0.03, 4.8, 21.11], [-2.79, 4.82, 21.11], [-2.77, 4.88, 18.49], [-0.03, 4.76, 18.33], [2.73, 4.83, 29.15], [-2.8, 13.13, 29.33], [-2.8, 13.13, 26.55], [2.73, 4.82, 26.53], [2.73, 4.82, 23.82], [-2.8, 13.12, 23.82], [-2.83, 13.1, 21.11], [2.72, 4.82, 21.11], [2.7, 4.89, 18.48], [-2.89, 13.08, 18.33], [5.5, 7.59, 29.15], [-0.04, 15.9, 29.33], [-0.04, 15.9, 26.55], [5.5, 7.59, 26.53], [5.5, 7.59, 23.82], [-0.04, 15.89, 23.82], [-0.03, 15.92, 21.11], [5.51, 7.59, 21.12], [5.53, 7.52, 18.5], [-0.03, 15.96, 18.33], [-0.04, 2.06, 29.15], [-5.57, 10.36, 29.33], [-5.57, 10.36, 26.55], [-0.04, 2.05, 26.53], [-0.04, 2.05, 23.82], [-5.57, 10.36, 23.82], [-5.59, 10.36, 21.15], [-0.04, 2.05, 21.07], [-0.04, 2.05, 18.37], [-5.47, 10.35, 18.27], [-2.81, 10.36, 29.15], [-0.04, 10.36, 29.33], [-0.04, 10.36, 26.55], [-2.81, 10.36, 26.53], [-2.8, 10.36, 23.82], [-0.04, 10.36, 23.82], [-0.03, 10.35, 21.11], [-2.82, 10.36, 21.1], [-2.72, 10.36, 18.43], [-0.03, 10.35, 18.25], [-0.04, 13.13, 29.15], [2.73, 13.13, 29.33], [2.73, 13.13, 26.55], [-0.04, 13.13, 26.53], [-0.04, 13.12, 23.82], [2.73, 13.12, 23.82], [2.75, 13.1, 21.12], [-0.04, 13.12, 21.09], [-0.04, 13.2, 18.49], [2.82, 13.08, 18.33], [-5.57, 7.59, 29.15], [-2.8, 7.59, 29.33], [-2.8, 7.59, 26.55], [-5.57, 7.59, 26.53], [-5.57, 7.59, 23.82], [-2.8, 7.59, 23.82], [-2.82, 7.61, 21.11], [-5.58, 7.59, 21.11], [-5.6, 7.52, 18.49], [-2.88, 7.64, 18.33]], "largest_force_eV_per_A": 0.036}, "notes_on_the_results": {"warnings": ["ScAs has few states at its Fermi level, which its faces, strain or doping can therefore move, and it's calculated without spin–orbit coupling."]}, "run_times": ["structure search with the learned potential PET-MAD and D3 (154 atoms): 133 s on 16 vCPUs (AMD EPYC).", "r²SCAN+rVV10 relaxation of a slab in our DFT code, 3 runs (64 to 154 atoms): 73 to 621 s each on 16 vCPUs (Intel Xeon).", "r²SCAN+rVV10 single point of a slab in our DFT code, 2 runs (90 to 154 atoms): 239 to 480 s each on 60 vCPUs (AMD EPYC, Intel Xeon).", "r²SCAN+rVV10 single point of a slab in our DFT code (64 atoms): 179 s on 16 vCPUs (Intel Xeon)."]}